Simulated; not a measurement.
{"film": "amorphous In–Ga oxide (In:Ga = 1:5)", "defect": "two H in an oxygen vacancy", "series": "Pairs of H in oxygen vacancies in amorphous In–Ga oxide (In:Ga = 1:5), from site to site", "method": "Plane-wave PAW DFT in our DFT code, at the one k-point (¼, ¼, ¼) and at the film's own fixed lattice. r²SCAN found the structures, with the middle of a smooth cutoff at 330 eV in the searches and then at 540 eV. HSE06, DD-PBE0 and HISS are single points at those structures, at 510 eV. DD-PBE0 has 1/ε∞ = 0.298 of exact exchange, by the film's calculated ε∞, and HISS is a double range-separated hybrid. An even number of electrons was relaxed without spin, and then tested for a lower magnetic state in r²SCAN, but in the hybrids only at saddles with a narrow gap. \"HSE06, relaxed\" is no single point, but has each structure converged again in HSE06. At each charge DFT relaxed starting structures about the site, and for a full shell that stayed there a learned potential proposed more. The lowest form at the site was taken, which needn't be the lowest in the cell. Where hops were searched, it then settled, step by step, into any lower minimum that it reaches with its electrons kept, either over less than 0.2 eV or, if that minimum is no hop away, by a way no higher than its lowest hop. Values are for the settled form unless they say otherwise. At charge 0 only forms with both H on metals were searched, and others may lie lower. At +2, which was searched less widely, the pair is H₂, or one H on metal with a hydroxyl near it. A formation energy has the Fermi level at the conduction edge, counts O from ½O₂ and H from ½H₂ at rest, and has Kumagai and Oba's correction for a charge's images. A level (q/q′) is the Fermi level at which those charges tie. Levels are counted from the same method's conduction edge in the perfect cell, with its atoms at rest, so a negative one is in the gap and a positive one in the band. That edge is at Γ, from a 2×2×2 mesh. Electrons that spread over more than a quarter of the atoms are the band's, and give no value. Atoms' shares and charges, lengths and harmonic wavenumbers are r²SCAN's. A free energy adds the ideal gas and three modes for each atom that comes or goes, and no other change in the film's vibrations or edges. To see whether the glass itself had relaxed, each full shell's form was undone, with any missing O put back in the best of up to 25 holes. A form one hop away wasn't, and may include such a gain. It's the end of one of the lowest few hops, and others may end lower. In, Ga and Zn count as bonded to O within 2.65, 2.35 and 2.5 Å, and to H within 2.45, 2.2 and 2.25. A bond to O is broken or made if it passes that by 0.15 Å on both sides. Coordinates are in Å from the O, the vacant site, the H or the middle of two H.", "film's_making": "The film is modelled by 8 cubic, periodic and stoichiometric cells of 180 atoms, with no surface and no hydrogen of their own. A learned potential cooled each from a melt, at 10 K/ps from 1,900 to 700 K, at no pressure. r²SCAN relaxed the cells to zero pressure, though a cube keeps a shear stress of about 1 GPa, and aged them: it put a vacancy (neutral, and +2) or a proton at each O, or a hydride beside each metal atom, relaxed, undid that and relaxed again, and kept any form that was over 0.04 eV lower with no O–O or metal–metal bond. A wider search can still find lower ones. A sputtered or ALD film isn't made so, and its structure may differ.", "known_errors": "At 34 sites r²SCAN's search was repeated with twice the effort and another seed. Of their 60 forms, 49 kept their energy within 0.05 eV. Seven came out lower, by up to 0.4 eV (about 30% of r²SCAN's gap), and four higher, by up to 0.75. Forms in five compositions were relaxed again in cells eight times as large, in r²SCAN at the lower cutoff and with no new search. Some bare vacancies then gave their electrons to the band, and fell by 0.4 to 1.5 eV (30% of r²SCAN's gap or more), so the small cell can hold forms that a film wouldn't. They were all three neutral ones whose filled level lay within 0.3 eV of the conduction edge, three of 13 from there to 0.7, and seven of nine at +1 within 0.6, but none of 13 deeper forms. With electrons kept at the defect, 39 levels moved by 0.05 eV (root mean square; 4% of that gap), and 81 formation energies by 0.06, but 20 others, in which more than five atoms move over 0.5 Å, by 0.18 (15%). At the same structures, 16 r²SCAN levels differed in VASP by 0.04 eV, and 40 formation energies by 0.07 (root mean squares; 3 and 5% of the gap). From each method's conduction edge, 29 levels lay on average 0.57 eV higher in r²SCAN than in the RPA with G₀W₀'s edge, and 0.40 higher in HSE06 (19 and 14% of G₀W₀'s gap). DD-PBE0's and HISS's differed from the RPA's by 2 and 5% of it (root mean squares), though their gaps are 17% wider.", "lab_check": "We found no measured thermodynamic level or formation energy of this defect in an amorphous film, so those and their trends with composition are unchecked. HSE06's gap of amorphous InGaZnO₄ is 21% under measured ones, and DD-PBE0's and HISS's are 8 to 9% over.", "cell": {"atoms": "In12 Ga60 O108", "side_Å": 13.13, "film's_density_g/cm³": 5.5}, "site": "cell 6, site 101 (InGa2), an O that was chosen at random, apart from its cell's others", "that_O_in_the_perfect_film": {"its_metals_(and_how_many_O_each_has)": "Ga at 1.85 Å (4 O), Ga at 1.86 Å (4 O), In at 2.18 Å (6 O)", "Bader_charge_e": -1.3, "electron's_potential_energy_over_the_mean_at_O_eV": 0.35}, "cell's_gap_eV": {"r²SCAN": 1.68, "HSE06": 2.79, "DD-PBE0": 3.98, "HISS": 3.78, "HSE06, relaxed": 2.84}, "calculated_static_permittivity_in_the_correction": 11.8, "charges": [{"charge": "+2", "starting_structures": "31, of which 1 went to another place or bonding", "hydrogen_is": "one H on metal and a hydroxyl", "hydrogen": [{"nearest_O_Å": 2.528, "its_metals": "Ga at 1.62 Å (3 O), Ga at 1.86 Å (3 O)", "other_H_Å": 2.39, "Bader_charge_e": -0.45}, {"nearest_O_Å": 1.013, "next_O_Å": 1.61, "between_those_O_Å": 2.62, "nearest_O's_metals": "Ga at 1.88 Å (3 O), Ga at 1.90 Å (4 O)", "other_H_Å": 2.39, "Bader_charge_e": 0.65}], "from_the_chosen_site_Å": 1.5, "film's_change": {"furthest_move": "O by 0.60 Å", "move_over_0.5_Å": "1 O"}, "atoms_within_3.5_Å_xyz": "H 0.60 -0.84 -0.60; H -0.60 0.84 0.60; O 0.18 0.99 1.24; Ga 1.44 -0.28 0.66; O -1.68 0.61 -0.58; Ga 0.90 -2.45 -1.47; O 2.91 0.79 0.23; O 1.87 -1.51 1.91; Ga -1.81 0.47 -2.47; O -1.12 -2.30 1.75; O 1.56 1.86 -2.14; Ga 0.39 2.84 1.65; Ga -3.39 -0.07 0.27; Ga -2.29 2.51 -0.50", "H's_wavenumbers_cm⁻¹": [2797, 1670, 1328, 1018, 917, 691], "formation_energy_eV": {"r²SCAN": 3.11, "HSE06": 3.44, "DD-PBE0": 4.47, "HISS": 4.42, "HSE06, relaxed": 3.5}, "of_which_the_images'_correction_in_r²SCAN_eV": 0.51, "to_add_for_a_free_energy_eV": {"for its O, against 0.2 bar of O₂": {"100 °C": -0.4}, "for its H, against 0.05 bar of H₂": {"100 °C": 0.76}, "note": "Those two gases can't be in equilibrium together. In H₂, water sets a far lower potential for O, which wasn't calculated."}}, {"charge": "+1", "starting_structures": "2, of which 1 gave electrons to the conduction band", "hydrogen_is": "H₂", "hydrogen": [{"nearest_O_Å": 2.584, "its_metals": "Ga at 1.75 Å (3 O)", "other_H_Å": 0.936, "Bader_charge_e": -0.1}, {"nearest_O_Å": 2.535, "its_metals": "Ga at 1.88 Å (3 O), In at 2.38 Å (5 O)", "other_H_Å": 0.936, "Bader_charge_e": -0.22}], "trapped_electrons": {"of_the_highest_filled_level": "Ga with 3 O has 12% (and gains 0.28 e), Ga with 3 O has 4% (and gains 0.11 e)", "closest_of_those_metals": "Ga–Ga at 3.64 Å, against 3.18 in the perfect film"}, "from_the_chosen_site_Å": 0.41, "film's_change": {"furthest_move": "O by 0.48 Å"}, "trapped_electrons'_Kohn–Sham_level_eV": {"r²SCAN": -0.95, "HSE06": -1.63, "DD-PBE0": -2.7, "HISS": -2.32, "HSE06, relaxed": -1.68}, "formation_energy_eV": {"r²SCAN": 5.33, "HSE06": 5.59, "DD-PBE0": 6.16, "HISS": 6.3, "HSE06, relaxed": 5.62}, "of_which_the_images'_correction_in_r²SCAN_eV": 0.12}, {"charge": "0", "starting_structures": "39, of which 1 went to another place or bonding", "hydrogen_is": "two H on metals", "hydrogen": [{"nearest_O_Å": 2.621, "its_metals": "Ga at 1.53 Å (3 O), Ga at 1.93 Å (3 O)", "other_H_Å": 1.892, "Bader_charge_e": -0.41}, {"nearest_O_Å": 2.477, "its_metals": "Ga at 1.67 Å (3 O), In at 1.93 Å (5 O)", "other_H_Å": 1.892, "Bader_charge_e": -0.47}], "from_the_chosen_site_Å": 0.47, "film's_change": {"furthest_move": "O by 0.44 Å"}, "atoms_within_3.5_Å_xyz": "H 0.31 0.07 0.89; H -0.31 -0.07 -0.89; Ga 0.45 -1.44 -0.30; In 0.93 0.82 -2.08; Ga 1.01 0.69 2.10; O 2.03 -0.96 -1.13; O -2.08 1.45 0.52; O -0.98 -2.49 -0.84; O 0.88 -2.48 1.14; Ga -2.16 1.33 -1.35; O 1.18 2.68 -0.88; O -0.79 2.04 -2.33; O -2.41 -0.38 -2.16; Ga -2.69 -1.72 -0.89; O 2.60 1.64 1.48; O 0.33 -0.85 -3.37", "H's_wavenumbers_cm⁻¹": [2144, 1534, 1201, 838, 737, 527], "formation_energy_eV": {"r²SCAN": 4.1, "HSE06": 3.96, "DD-PBE0": 3.98, "HISS": 4.14, "HSE06, relaxed": 3.94}, "to_add_for_a_free_energy_eV": {"for its O, against 0.2 bar of O₂": {"100 °C": -0.4}, "for its H, against 0.05 bar of H₂": {"100 °C": 0.66, "250 °C": 0.91}, "note": "Those two gases can't be in equilibrium together. In H₂, water sets a far lower potential for O, which wasn't calculated."}}], "level_(+2/0)_from_the_conduction_edge_eV": {"r²SCAN": 0.49, "HSE06": 0.26, "DD-PBE0": -0.25, "HISS": -0.14, "HSE06, relaxed": 0.22}, "stable_charge_at_the_conduction_edge,_before_any_hop": {"r²SCAN": "+2", "HSE06": "+2", "DD-PBE0": "0", "HISS": "0", "HSE06, relaxed": "+2"}, "those_methods_agree_on_it": false, "formation_energy_of_this_site's_vacancy_with_no_H,_before_any_settling_elsewhere,_by_charge_eV": {"+2": {"r²SCAN": 5.04, "HSE06": 5.39, "DD-PBE0": 6.46, "HISS": 6.52, "HSE06, relaxed": 5.45}, "0": {"r²SCAN": 3.82, "HSE06": 3.62, "DD-PBE0": 3.69, "HISS": 3.91, "HSE06, relaxed": 3.62}}, "energy_of_filling_it_from_H₂,_for_each_H,_with_electrons_at_the_conduction_edge_eV": {"from charge 0 to 0": {"r²SCAN": 0.14, "HSE06": 0.17, "DD-PBE0": 0.14, "HISS": 0.12, "HSE06, relaxed": 0.16}, "from charge +2 to 0": {"r²SCAN": -0.47, "HSE06": -0.71, "DD-PBE0": -1.24, "HISS": -1.19, "HSE06, relaxed": -0.75}}, "note_on_the_runs": "A run of rough relaxations has up to four, with the time of all and the steps of the longest.", "run_times": ["rough r²SCAN relaxations of a search, in our DFT code, 23 runs (180 to 181 atoms): 84 to 2,218 s each on 4 vCPUs (AMD EPYC, Intel Xeon).", "relaxations with a learned potential, and not DFT, 2 runs (181 atoms): 7 to 8 s each on one shared H100.", "r²SCAN relaxation and single point, in our DFT code, 4 runs (180 to 181 atoms): 245 to 502 s each on 8 vCPUs (AMD EPYC, Intel Xeon).", "single points in HSE06, DD-PBE0, HISS, with the search for lower states, in our DFT code, 4 runs (180 to 181 atoms): 42 to 186 s each on one H100.", "HSE06 relaxation and single point, in our DFT code, 4 runs (180 to 181 atoms): 25 to 69 s each on one H100.", "r²SCAN force constants by finite differences, in our DFT code, 3 runs (180 to 181 atoms): 239 to 1,236 s each on 8 vCPUs (AMD EPYC, Intel Xeon).", "the molecule O₂ in each method, in our DFT code (2 atoms): 52 s on one H200.", "the molecule H₂ in each method, in our DFT code (2 atoms): 52 s on one H200.", "single points in r²SCAN, HSE06, DD-PBE0, HISS, with the search for lower states, in our DFT code (180 atoms): 153 s on one H100.", "single points in HSE06, with the search for lower states, in our DFT code (180 atoms): 43 s on one H100."]}